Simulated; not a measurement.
{"formula": "NiSi2P3", "space_group": "Imm2", "property": "Raman spectrum", "method": {"name": "harmonic modes at Γ, from force constants by perturbation theory in r²SCAN", "program": "The DFT code, with our own scripts for the modes and their symmetries", "known_error": "In our tests on 8 metals, half of 23 measured Raman lines were met within 2.1%, but three were 13 to 15% off."}, "notes": ["Only a few kinds of bond are examined in naming a mode's motion, so it may also stretch others.", "The lines' areas aren't calculated.", "The k-points can move a metal's low modes far: in our tests a denser mesh raised one by half in one metal, and made a large imaginary one real in another."], "caution": "Some of these results are doubtful; see the notes after them.", "values": {"lines_allowed_by_symmetry": 15, "strongest_line_cm-1": null, "strongest_line_percent_of_area": null, "strongest_line_efficiency_1e-9_per_cm_per_sr": null, "total_efficiency_1e-9_per_cm_per_sr": null, "lines": [{"frequency_cm-1": 143, "symmetry": "B1", "kinetic_energy_and_motion": "P 40%, Ni 39%, Si 21%"}, {"frequency_cm-1": 164, "symmetry": "A2", "kinetic_energy_and_motion": "Si 51%, P 49%"}, {"frequency_cm-1": 199, "symmetry": "B2", "kinetic_energy_and_motion": "Ni 38%, P 34%, Si 29%"}, {"frequency_cm-1": 201, "symmetry": "A1", "kinetic_energy_and_motion": "P 35%, Si 33%, Ni 32%"}, {"frequency_cm-1": 295, "symmetry": "B2", "kinetic_energy_and_motion": "P 38%, Ni 31%, Si 31%; stretches Ni–P"}, {"frequency_cm-1": 302, "symmetry": "A1", "kinetic_energy_and_motion": "Si 41%, Ni 36%, P 24%; stretches Ni–P"}, {"frequency_cm-1": 343, "symmetry": "A1", "kinetic_energy_and_motion": "P 98%; stretches Ni–P"}, {"frequency_cm-1": 354, "symmetry": "B1", "kinetic_energy_and_motion": "P 68%, Ni 32%; stretches Ni–P"}, {"frequency_cm-1": 368, "symmetry": "B2", "kinetic_energy_and_motion": "P 99%; stretches Si–P"}, {"frequency_cm-1": 459, "symmetry": "A2", "kinetic_energy_and_motion": "P 51%, Si 49%; stretches Si–P"}, {"frequency_cm-1": 459, "symmetry": "B2", "kinetic_energy_and_motion": "Si 58%, P 40%; stretches Si–P"}, {"frequency_cm-1": 466, "symmetry": "A1", "kinetic_energy_and_motion": "P 51%, Si 46%; stretches Si–P"}, {"frequency_cm-1": 480, "symmetry": "B1", "kinetic_energy_and_motion": "Si 52%, P 48%; stretches Si–P"}, {"frequency_cm-1": 504, "symmetry": "A1", "kinetic_energy_and_motion": "Si 52%, P 48%; stretches Si–P"}, {"frequency_cm-1": 517, "symmetry": "B2", "kinetic_energy_and_motion": "Si 54%, P 46%; stretches Si–P"}], "optical_modes_by_where_symmetry_allows_them": {"Raman": "2A2", "Raman and infrared": "5A1 + 3B1 + 5B2"}}, "structure": {"cell": {"a": 3.511, "b": 11.086, "c": 5.284}, "sites": [["Ni", "2a", 0, 0, 0], ["Si", "4d", 0, 0.3352, 0.0098], ["P", "2b", 0, 0.5, 0.2585], ["P", "4d", 0, 0.162, 0.2408]], "relaxed_in": "r²SCAN", "starting_structure": "a calculated one from the Materials Project"}, "ground_state": {"method": "r²SCAN", "program": "dft", "energy_above_hull_meV_per_atom": 5, "magnetic_order": "none"}, "notes_on_the_results": {"notes": ["In r²SCAN the crystal has no gap, so any laser would be in resonance.", "A separate calculation of its harmonic spectrum, by frozen waves, found no imaginary mode at its own wavevectors."]}, "run_times": {"this_property": ["r²SCAN DFPT Γ-point phonons with their ground state (6 atoms, 960 k-points): 5.3 min on 16 vCPUs (AMD EPYC)."]}}